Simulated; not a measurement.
{"material": "amorphous SiO₂/largely crystalline HfO₂ with an oxide layer of 75% Ca and 25% Nb", "family": "dipole layers between amorphous silica and largely crystalline hafnia", "design": {"dopant": "Nb", "codopant": "Ca", "share": 75}, "added_cations_1e14_per_cm2": {"Ca": 5.44, "Nb": 1.81}, "method": "Learned potentials made this structure. NEP89 quenched the two films, and PET-MAD relaxed them, and then, with every mass set to 25 u, melted the middle of the stack at 5000 K, held it at 3200 K for 4.5 ps, cooled it to 1400 K in 9 ps and then to 100 K, and relaxed it. r²SCAN at 500 eV (PAW, Γ point, dipole correction) then relaxed it for up to 12 steps, towards 0.12 eV/Å. Atoms tagged 0 stayed where the potentials put them, and those tagged 2 moved as one body. The undoped stacks' and crystalline oxides' values were calculated beforehand in the DFT code, with the same PAW files. A threshold shift is the vacuum step of a blank, which is the same stack with a layer of HfO₂, less this stack's.", "check_against_measurements": "This method missed its check: for six elements, differences between mean shifts were 0.32 V off, where 0.25 was allowed and predicting no change gives 0.44. That supports a large change's direction, and not its size. The other quantities are unchecked. No measured shift was compared for Ca. No measured shift was compared for Nb.", "limits": "There is no silicon channel, gate metal or fixed charge, and the layer was put at the interface by hand. The potentials have no explicit long-range electrostatics. PET-MAD's energies favour large dipoles more than r²SCAN's do, so it probably exaggerates differences between layers. The slab's free faces can set its gap. The melt's height is fixed by an assumed volume for each oxide, which the added thickness mostly repeats.", "note": "This is one small glass. Its step scatters from glass to glass by 0.6 to 1.2 V, depending on the layer, so only the mean of many is a prediction. A state's shares are as the DFT code divides it among the atoms, and another division would give other shares.", "zero_of_the_shifts": "The blank only adds HfO₂ to HfO₂, which should shift nothing, yet its vacuum step lies 0.26 ± 0.05 V from that of the stack with no layer, for an unknown cause. So the zero of these shifts is unsure by about that much, and those from the blank were mostly more negative than the measured ones.", "threshold_shift_of_all_cells_V": {"mean": -0.777, "standard_error": 0.077, "cells": 128, "mean_from_the_stack_with_no_layer": -0.513}, "r2SCAN": {"vacuum_step_hafnia_less_silica_eV": 0.199, "slab_gap_eV": 3.288, "highest_filled_state_shares": {"Si": 0.0, "O": 0.95, "Hf": 0.05, "Nb": 0.0, "Ca": 0.0}, "lowest_empty_state_shares": {"Si": 0.0, "O": 0.33, "Hf": 0.1, "Nb": 0.56, "Ca": 0.01}, "threshold_shift_V": -1.994, "largest_force_left_eV_per_angstrom": 0.106, "dopants": {"Ca": {"effective_coordination_number": 4.62, "oxygen_bond_angstrom": 2.351, "share_of_its_oxygens_on_Si": 0.3, "share_of_its_oxygens_on_Hf": 0.74}, "Nb": {"effective_coordination_number": 4.98, "oxygen_bond_angstrom": 1.93, "share_of_its_oxygens_on_Si": 0.09, "share_of_its_oxygens_on_Hf": 0.82}}, "Si_O_Si_bridges": 45, "oxygens_on_one_Si": 6, "O_O_bonds": 0}, "structure_from_the_learned_potentials": {"cell_angstrom": [10.5, 10.5, 29.0], "elements": "Si O O Si O O Si O O O O O O O O O O O Si Si O Si O O O O Si Si O O Si O O Si Si O Si O Si Si O O O O Si Si O O O O O O O Si Si O O O Si Si Si O O Si O O O Si O O O Si O O O O Hf O O O O Hf O O O O Hf O O O O O O Hf O Hf O O Hf O O O O Hf Hf Hf Hf Hf O Hf Hf Hf Hf O Hf Hf Hf O Hf O O O O Hf O Hf O O O O O O O O O O Hf O O Hf O Hf O O O Nb O Ca O Ca O Ca O O O Ca Nb Ca O O O O Ca", "tags": "0010011010001101100100001001101110110010011110000110110111001001011101011112112111121122221212222122122211212111212211221112211122121222112221121111111111111111111", "positions_angstrom": [[9.808, 4.388, 6.107], [6.827, 3.411, 7.901], [9.034, 6.814, 14.424], [0.954, 9.727, 6.554], [6.502, 7.398, 5.559], [4.774, 6.711, 10.068], [2.946, 4.463, 9.214], [2.878, 5.903, 8.463], [8.682, 7.434, 9.894], [0.759, 0.532, 5.569], [5.803, 4.938, 6.111], [9.678, 7.114, 7.562], [6.313, 4.669, 10.279], [3.124, 1.818, 11.908], [9.866, 4.404, 7.722], [3.045, 8.375, 9.287], [8.512, 1.807, 11.789], [4.779, 7.23, 7.396], [6.358, 0.833, 6.543], [10.431, 6.733, 13.536], [8.28, 4.0, 5.713], [10.03, 7.358, 5.999], [0.396, 3.266, 5.614], [7.738, 0.859, 7.441], [6.231, 2.14, 10.1], [0.888, 8.255, 5.873], [6.811, 3.658, 6.304], [10.102, 6.931, 10.546], [2.445, 9.886, 11.385], [4.859, 0.7, 7.259], [0.083, 4.213, 9.119], [2.916, 7.332, 11.759], [4.858, 5.434, 12.411], [3.263, 0.778, 7.693], [5.875, 3.485, 9.221], [3.012, 4.841, 10.8], [3.914, 7.117, 8.739], [10.159, 9.804, 7.576], [6.816, 1.943, 11.61], [6.037, 6.415, 6.754], [4.265, 3.652, 8.72], [7.339, 5.964, 12.535], [6.655, 3.388, 12.459], [1.593, 3.636, 8.975], [3.889, 6.107, 11.307], [0.844, 1.93, 6.419], [7.196, 6.24, 7.912], [6.655, 10.052, 5.562], [10.175, 5.834, 5.433], [0.658, 1.214, 11.125], [0.204, 5.664, 9.778], [2.39, 1.992, 6.982], [0.68, 8.145, 10.483], [2.343, 0.977, 10.847], [7.415, 8.677, 5.956], [9.905, 6.415, 12.043], [9.738, 3.215, 10.057], [2.925, 0.948, 9.308], [9.21, 0.554, 8.088], [8.287, 7.394, 8.331], [9.679, 1.726, 10.653], [6.299, 2.237, 5.698], [8.869, 8.301, 5.311], [2.251, 8.43, 10.714], [10.222, 1.77, 7.619], [6.731, 8.097, 14.196], [0.614, 8.208, 13.528], [6.336, 4.878, 11.904], [7.6, 8.695, 7.598], [9.084, 0.578, 9.677], [2.43, 9.941, 7.223], [7.426, 6.659, 14.029], [7.403, 6.28, 17.644], [3.837, 1.767, 15.094], [7.791, 3.81, 18.549], [6.276, 8.948, 23.677], [5.387, 1.51, 16.404], [4.334, 5.58, 17.835], [2.777, 8.951, 23.679], [8.018, 8.622, 16.568], [9.696, 7.173, 18.848], [2.082, 7.842, 15.027], [8.906, 3.139, 15.776], [4.522, 6.545, 21.675], [9.872, 5.021, 20.121], [2.366, 7.712, 19.222], [4.52, 2.548, 23.251], [9.774, 6.509, 23.636], [1.024, 9.27, 21.866], [2.774, 3.696, 23.689], [7.3, 0.767, 16.566], [6.272, 1.255, 23.622], [9.528, 5.219, 16.71], [2.774, 10.385, 22.146], [1.016, 1.3, 21.666], [6.276, 10.386, 22.149], [4.52, 1.295, 21.665], [4.864, 8.316, 18.721], [9.775, 10.39, 22.152], [9.776, 8.953, 23.684], [6.246, 3.125, 15.65], [4.525, 9.268, 21.86], [8.024, 1.299, 21.67], [4.526, 7.802, 23.256], [1.024, 1.073, 19.434], [0.163, 3.479, 16.714], [1.022, 2.548, 23.256], [2.183, 0.993, 15.956], [6.269, 3.696, 23.679], [0.897, 6.23, 19.497], [7.542, 4.367, 16.604], [3.098, 4.0, 18.241], [8.027, 7.802, 23.256], [6.15, 5.556, 20.07], [6.272, 5.136, 22.155], [2.773, 5.137, 22.161], [4.451, 6.562, 19.568], [4.243, 0.322, 17.736], [1.025, 7.804, 23.261], [9.772, 1.257, 23.626], [6.79, 5.681, 15.128], [2.877, 10.439, 19.981], [8.629, 10.468, 14.18], [9.774, 5.139, 22.162], [8.027, 6.548, 21.674], [9.367, 7.182, 16.893], [9.886, 0.18, 20.019], [6.196, 0.494, 19.956], [8.025, 4.022, 21.869], [8.028, 9.27, 21.864], [2.846, 5.273, 20.023], [2.774, 6.509, 23.632], [0.668, 7.723, 16.366], [2.77, 1.254, 23.617], [1.023, 4.023, 21.874], [6.277, 6.506, 23.626], [8.049, 5.615, 19.405], [2.626, 2.499, 19.495], [4.52, 4.019, 21.864], [8.022, 2.55, 23.256], [9.772, 3.699, 23.688], [4.473, 1.325, 19.542], [3.538, 6.512, 14.922], [1.02, 6.55, 21.678], [4.867, 2.743, 18.111], [3.184, 9.165, 18.279], [10.442, 2.303, 18.257], [7.854, 2.145, 14.24], [3.295, 8.544, 16.566], [2.968, 4.459, 14.463], [2.272, 3.232, 16.521], [0.287, 10.473, 13.503], [1.246, 4.944, 18.014], [0.61, 1.785, 15.178], [2.232, 9.976, 14.61], [5.253, 7.116, 16.291], [7.337, 9.772, 15.303], [4.19, 0.346, 13.324], [5.492, 10.244, 15.161], [6.209, 0.849, 12.538], [1.038, 5.77, 14.186], [1.632, 0.026, 17.718], [8.152, 1.478, 19.27]]}, "structure_after_r2SCAN": {"cell_angstrom": [10.5, 10.5, 29.0], "elements": "Si O O Si O O Si O O O O O O O O O O O Si Si O Si O O O O Si Si O O Si O O Si Si O Si O Si Si O O O O Si Si O O O O O O O Si Si O O O Si Si Si O O Si O O O Si O O O Si O O O O Hf O O O O Hf O O O O Hf O O O O O O Hf O Hf O O Hf O O O O Hf Hf Hf Hf Hf O Hf Hf Hf Hf O Hf Hf Hf O Hf O O O O Hf O Hf O O O O O O O O O O Hf O O Hf O Hf O O O Nb O Ca O Ca O Ca O O O Ca Nb Ca O O O O Ca", "tags": "0010011010001101100100001001101110110010011110000110110111001001011101011112112111121122221212222122122211212111212211221112211122121222112221121111111111111111111", "positions_angstrom": [[9.808, 4.388, 6.107], [6.827, 3.411, 7.901], [9.104, 6.754, 14.422], [0.954, 9.727, 6.554], [6.502, 7.398, 5.559], [4.78, 6.699, 10.054], [2.949, 4.467, 9.22], [2.878, 5.903, 8.463], [8.688, 7.438, 9.889], [0.759, 0.532, 5.569], [5.803, 4.938, 6.111], [9.678, 7.114, 7.562], [6.334, 4.674, 10.268], [3.166, 1.807, 11.898], [9.866, 4.404, 7.722], [3.06, 8.382, 9.281], [8.528, 1.815, 11.779], [4.779, 7.23, 7.396], [6.358, 0.833, 6.543], [10.501, 6.704, 13.539], [8.28, 4.0, 5.713], [10.03, 7.358, 5.999], [0.396, 3.266, 5.614], [7.738, 0.859, 7.441], [6.24, 2.14, 10.098], [0.888, 8.255, 5.873], [6.811, 3.658, 6.304], [10.114, 6.939, 10.547], [2.441, 9.888, 11.369], [4.859, 0.7, 7.259], [0.086, 4.218, 9.122], [2.931, 7.336, 11.743], [4.892, 5.44, 12.395], [3.263, 0.778, 7.693], [5.879, 3.486, 9.231], [3.026, 4.842, 10.8], [3.914, 7.117, 8.739], [10.159, 9.804, 7.576], [6.832, 1.942, 11.614], [6.037, 6.415, 6.754], [4.265, 3.652, 8.72], [7.386, 5.952, 12.516], [6.662, 3.383, 12.449], [1.596, 3.644, 8.967], [3.906, 6.107, 11.31], [0.844, 1.93, 6.419], [7.196, 6.24, 7.912], [6.655, 10.052, 5.562], [10.175, 5.834, 5.433], [0.688, 1.238, 11.091], [0.199, 5.674, 9.76], [2.39, 1.992, 6.982], [0.692, 8.149, 10.445], [2.364, 0.977, 10.848], [7.415, 8.677, 5.956], [9.954, 6.423, 12.039], [9.737, 3.213, 10.044], [2.946, 0.946, 9.301], [9.21, 0.554, 8.088], [8.287, 7.394, 8.331], [9.696, 1.726, 10.653], [6.299, 2.237, 5.698], [8.869, 8.301, 5.311], [2.258, 8.431, 10.708], [10.222, 1.77, 7.619], [6.798, 8.05, 14.181], [0.681, 8.178, 13.544], [6.369, 4.88, 11.9], [7.6, 8.695, 7.598], [9.098, 0.576, 9.673], [2.43, 9.941, 7.223], [7.496, 6.615, 14.031], [7.484, 6.184, 17.65], [3.916, 1.724, 15.118], [7.89, 3.714, 18.537], [6.349, 8.822, 23.694], [5.467, 1.436, 16.435], [4.401, 5.473, 17.854], [2.851, 8.824, 23.696], [8.081, 8.541, 16.568], [9.786, 7.064, 18.856], [2.166, 7.779, 15.038], [8.992, 3.063, 15.761], [4.595, 6.419, 21.692], [9.943, 4.908, 20.132], [2.423, 7.61, 19.233], [4.594, 2.421, 23.268], [9.847, 6.383, 23.653], [1.097, 9.143, 21.883], [2.847, 3.57, 23.706], [7.377, 0.701, 16.567], [6.345, 1.128, 23.639], [9.613, 5.144, 16.697], [2.848, 10.258, 22.163], [1.09, 1.173, 21.683], [6.349, 10.259, 22.166], [4.593, 1.168, 21.682], [4.937, 8.204, 18.738], [9.849, 10.263, 22.169], [9.849, 8.826, 23.701], [6.32, 3.053, 15.67], [4.598, 9.141, 21.877], [8.098, 1.172, 21.687], [4.599, 7.675, 23.273], [1.097, 0.958, 19.461], [0.23, 3.38, 16.757], [1.095, 2.421, 23.273], [2.281, 0.92, 16.01], [6.342, 3.57, 23.696], [0.966, 6.116, 19.531], [7.634, 4.292, 16.603], [3.163, 3.894, 18.284], [8.1, 7.675, 23.273], [6.222, 5.427, 20.076], [6.346, 5.01, 22.172], [2.846, 5.01, 22.178], [4.532, 6.445, 19.59], [4.309, 0.225, 17.732], [1.098, 7.677, 23.278], [9.845, 1.13, 23.644], [6.872, 5.615, 15.112], [2.956, 10.313, 19.99], [8.691, 10.419, 14.175], [9.847, 5.013, 22.179], [8.101, 6.421, 21.691], [9.437, 7.104, 16.916], [9.968, 0.055, 20.028], [6.262, 0.372, 19.95], [8.098, 3.895, 21.886], [8.102, 9.144, 21.88], [2.925, 5.161, 20.035], [2.848, 6.382, 23.649], [0.738, 7.633, 16.355], [2.843, 1.128, 23.634], [1.097, 3.896, 21.891], [6.351, 6.379, 23.644], [8.122, 5.505, 19.418], [2.696, 2.384, 19.527], [4.593, 3.892, 21.881], [8.096, 2.424, 23.273], [9.845, 3.572, 23.705], [4.545, 1.211, 19.563], [3.612, 6.437, 14.908], [1.093, 6.424, 21.695], [4.933, 2.646, 18.14], [3.258, 9.05, 18.308], [10.517, 2.191, 18.286], [7.896, 2.078, 14.26], [3.367, 8.437, 16.579], [3.034, 4.371, 14.528], [2.339, 3.136, 16.55], [0.356, 10.437, 13.598], [1.311, 4.831, 18.042], [0.698, 1.673, 15.216], [2.339, 9.922, 14.637], [5.318, 7.01, 16.326], [7.412, 9.704, 15.305], [4.237, 0.327, 13.351], [5.579, 10.21, 15.14], [6.243, 0.824, 12.518], [1.113, 5.715, 14.133], [1.71, -0.081, 17.734], [8.23, 1.362, 19.313]]}, "run_times": ["melt and quench of 2 cells with the learned potential PET-MAD, 64 runs (163 atoms): 3,437 to 7,328 s each on 4 vCPUs (AMD EPYC).", "r²SCAN relaxation, 128 runs (163 atoms): 124 to 927 s each on 16 vCPUs (AMD EPYC, Intel Xeon).", "HSE06 single point, 4 runs (163 atoms): 582 to 1,084 s each on 16 vCPUs (AMD EPYC, Intel Xeon)."]}